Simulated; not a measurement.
{"molecule": "CdCl", "what": "The cross section and rate for the ionisation of cadmium monochloride by electrons, with its polarisability, in the gas", "formula": "CdCl", "about": "Each species is calculated as one molecule in vacuum, in its lowest form found. Molecules are chosen to fill series, and some have never been made.", "series": ["The ions of MCl, in the gas", "The ions of CdX, in the gas"], "method": {"structure": "The lowest form found of the neutral, a doublet, from starts that the learned potential OrbMol-v2 proposed. It was relaxed in ωB97X-D3(BJ), in PySCF.", "cross_section": "The binary-encounter-Bethe (BEB) model of Kim and Rudd (Phys. Rev. A 50, 3954), a formula with no fitted constant, on the binding and kinetic energies of Hartree–Fock orbitals from PySCF 2.15.1. Those are in def2-TZVP. The level with the largest share (98%) of the orbital that ωB97X-D3(BJ)'s ion lacks is moved to ωB97M-V's vertical ionisation energy, as is any that lies above that, and the others keep Hartree–Fock's energies, which are often too deep. The rates depend strongly on those levels, so they're rougher than the peak. It's the total over all the ions that a collision gives, but leaves out excitation followed by autoionisation. Orbitals of like energies are listed together. Atoms beyond Ne have that basis uncontracted, and SBKJC core potentials, after Huo and Kim (Chem. Phys. Lett. 319, 576). Ionisation from those cores is left out.", "on_G₀W₀'s_levels": "The same sum, on ωB97X-D3(BJ)'s orbitals in that basis, with their binding energies from PySCF's G₀W₀ (density-fitted, by analytic continuation), and with no level moved. Each estimates a band of the photoelectron spectrum, without spin–orbit coupling, though beyond about 20 eV a real band often breaks up into satellites. Levels that DFT puts deeper than 40 eV only keep DFT's energies, and are marked so. A level's make-up is Löwdin's, in the free atoms' orbitals. Each spin has levels of its own, which only roughly stand for the ion's multiplets.", "dipole_and_polarisability": "ωB97M-V without its VV10 term, in PySCF, with all electrons in x2c-TZVPPall and diffuse functions. The polarisability is the electronic part alone, from the dipole in small static fields."}, "checks_against_measurements": ["On 13 measured peak cross sections of main-group molecules (etchants, CO2 and halides of Si, Ga, Ge and Sn), BEB on Hartree–Fock's levels is off by a mean of 1.54 Å² (20.6%), and it misses the limits that were set beforehand (20% in values, 50% in their differences, and 85% of those with the right sign). Its mean signed error is -9.8%, and its largest is 3.71 Å². Its differences between related molecules are 38% off, and 10 of the 11 that are clearly not zero have the right sign. On those 13, BEB on G₀W₀'s levels is off by 22.7%, and misses the limits too. On 7 more (alcohols, oxides of nitrogen and C2H2), which are too few to judge, the two are off by 12.5% and 20.6%, or 16.1% and 19.5% with a rough value for SiMe4.", "The rates, and the cross sections away from the peak, aren't checked.", "On 240 measured photoelectron bands up to 20 eV, of 50 small closed-shell molecules with no metal (matched in order), G₀W₀ is off by a mean of 0.24 eV (1.6%) and at most 1.0 eV, which passes the limit of 3% that was set beforehand. On 58 measured first bands of closed shells, many with heavy atoms, G₀W₀ is off by a mean of 0.15 eV (1.3%) and at most 0.5 eV, which passes the limit of 3% that was set beforehand. Radicals' aren't checked.", "On 16 measured polarisabilities (of hydrides, halides, three metallocenes and OsO4), ωB97M-V is off by a mean of 0.31 Å³ (3.6%), which passes the limit of 6% that was set beforehand, as do its trends. It had no case like this one, so this counts as unchecked."], "vertical_ionisation_energy_eV": {"ωB97M-V": 8.61, "PBE0-D3(BJ)": 8.73, "r²SCAN-D4": 8.84, "B2GP-PLYP-D3(BJ)": 8.74, "CCSD(T)": 8.74}, "Hartree–Fock_orbitals_[binding_eV,kinetic_eV,electrons]": [[8.5, 14.9, 1, "moved to the ionisation energy"], [11.3, 23.1, 4], [12.0, 24.5, 1], [12.8, 24.4, 1], [21.4, 106.6, 10], [27.8, 16.3, 2], [86.3, 82.2, 6], [130.6, 55.0, 2]], "BEB_cross_section_Å²": {"10 eV": 0.201, "12 eV": 0.63, "15 eV": 1.9, "20 eV": 3.56, "30 eV": 5.74, "50 eV": 7.46, "70 eV": 7.74, "100 eV": 7.46, "200 eV": 5.99, "500 eV": 3.62, "1000 eV": 2.24}, "its_peak": {"eV": 70, "Å²": 7.74}, "BEB_rate_coefficient_for_Maxwellian_electrons_m³_per_s": {"kT = 2 eV": {"value": 3.6e-16, "with_the_methods'_highest_and_lowest_ionisation_energies": [3.2e-16, 3.6e-16]}, "kT = 3 eV": {"value": 2.4e-15, "with_the_methods'_highest_and_lowest_ionisation_energies": [2.3e-15, 2.4e-15]}, "kT = 5 eV": {"value": 1.4e-14, "with_the_methods'_highest_and_lowest_ionisation_energies": [1.3e-14, 1.4e-14]}, "kT = 10 eV": {"value": 6.1e-14, "with_the_methods'_highest_and_lowest_ionisation_energies": [6e-14, 6.1e-14]}}, "on_G₀W₀'s_levels": {"G₀W₀_levels_[binding_eV,kinetic_eV,electrons,make-up]": [[8.6, 17.9, 1, "65% Cd 5s, 23% Cl 3p"], [10.8, 23.8, 4, "98% Cl 3p"], [11.6, 24.9, 1, "75% Cl 3p"], [12.3, 25.2, 1, "69% Cl 3p, 25% Cd 5s"], [18.8, 104.5, 8, "98% Cd 4d"], [19.0, 106.4, 2, "100% Cd 4d"], [23.7, 16.2, 2, "93% Cl 3s"], [75.2, 82.6, 6, "100% Cd 4p", "DFT's"], [115.5, 55.8, 2, "100% Cd 4s", "DFT's"]], "BEB_cross_section_Å²": {"10 eV": 0.179, "12 eV": 0.763, "15 eV": 2.12, "20 eV": 3.9, "30 eV": 6.44, "50 eV": 8.3, "70 eV": 8.58, "100 eV": 8.28, "200 eV": 6.64, "500 eV": 4.01, "1000 eV": 2.47}, "its_peak": {"eV": 68, "Å²": 8.58}, "BEB_rate_coefficient_for_Maxwellian_electrons_m³_per_s": {"kT = 2 eV": 3.9e-16, "kT = 3 eV": 2.7e-15, "kT = 5 eV": 1.5e-14, "kT = 10 eV": 6.8e-14}, "agreement": "Its first level, at 8.64 eV, is within 1% of ωB97M-V's vertical ionisation energy. Its peak is 11% above that on Hartree–Fock's levels, and its rate at kT = 3 eV is 11% above theirs."}, "in_ωB97M-V": {"dipole_moment_D": 3.55, "mean_polarisability_Å³": 8.55}, "atoms_in_ωB97X-D3(BJ)_Å": "Cd 0.000 0.000 0.000; Cl 0.038 0.822 2.202", "run_times": ["ωB97X-D3(BJ) relaxations of a neutral species, with its vibrations, and its single points in four functionals and with spin–orbit coupling, and its ions at that structure, its Hartree–Fock orbitals and its dipole in small fields, in PySCF (2 atoms): 84 s on 4 vCPUs (AMD EPYC).", "ωB97X-D3(BJ) single points of a neutral and its cation, with the neutral's Hartree–Fock orbitals and G0W0 levels, in PySCF (2 atoms): 23 s on 4 vCPUs (AMD EPYC)."]}